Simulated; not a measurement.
{"formula": "CoSi2", "space_group": "Cmce", "property": "surface energy and work function", "of": {"face": "(0 0 1)", "terminations": ["half a plane of Si, with Si at 0.48 Å beneath it as cut", "half a plane of Si, with Si at 0.48 Å beneath it as cut"]}, "method": {"name": "r²SCAN on a slab", "program": "dft", "known_error": "In our r²SCAN tests, work functions were 0.2 eV too low on average and up to 0.7 (37 faces of 16 crystals), and five elements' mean surface energies within 21% of measurement; compounds' are untested."}, "notes": ["The slab has no spin, so any moment that Co would take up at the face is left out.", "The surface stress is rough: in our test on one face of a metal, it went from 0.8 to 1.9 N/m with the mesh and the thickness.", "The cut leaves half of one plane on each side, and a face that ends in a whole plane can have very different values.", "The cut breaks 29.1 Co–Si (2.31 to 2.35 Å) and 18.2 Si–Si (2.66 to 2.67 Å) bonds per nm², for the two new faces together.", "The slab's two sides end in the same planes, but their atoms may lie differently, so its energy and stress are their means, and any pair of numbers has one for each.", "The slab is bare and stoichiometric. A learned potential (PET-OMat) chose its cut and starting positions, from which r²SCAN relaxed it, with its middle held. A reconstruction may have been missed, and no other thickness was tried.", "The remaining notes are on the crystal's structure and ground state.", "r²SCAN puts the magnetic metals Cr, Fe and Co too low in energy beside many of their compounds, so one that has been made can seem unstable, most of all where that element is among its competing phases."], "structure": {"cell": {"a": 10.325, "b": 5.329, "c": 5.329}, "sites": [["Co", "8d", 0.1187, 0, 0], ["Si", "8e", 0.25, 0.2459, 0.25], ["Si", "8f", 0, 0.1594, 0.3405]], "relaxed_in": "r²SCAN", "starting_structure": "a calculated one from the Alexandria database", "slab": {"atoms": 48, "thickness_A": 10.7, "surface_cell": {"a": 5.81, "b": 9.52, "gamma": 84.4}}}, "values": {"mean_surface_energy_J_per_m2": 2.34, "work_function_eV": [4.76, 4.78], "mean_tensile_surface_stress_averaged_over_directions_N_per_m": 0.6, "outer_atoms_move_out_from_slab_middle_A": [{"Si": {"least": -0.21, "greatest": -0.11}}, {"Si": -0.21}]}, "measured": ["Measured on CoSi2 (Fm-3m): work function 4.55 eV (polycrystal).", "Measured on CoSi2 (Fm-3m): work function 4.4 eV.", "Measured on CoSi2 (Fm-3m): work function 4.4 eV (approximate mid-value of reported values)."], "ground_state": {"method": "r²SCAN", "program": "dft", "energy_above_hull_meV_per_atom": 61, "magnetic_order": "none"}, "notes_on_the_results": {"notes": ["Another cut of this face gives 2.32 J/m², as the mean of its two sides.", "Another cut of this face gives 2.39 J/m².", "The remaining notes are on the crystal's structure and ground state.", "The crystal lies 61 meV per atom above another structure of this formula, a measured one (COD 1008148) in space group Fm-3m."]}, "run_times": {"this_property": ["The learned potential PET-OMat, first guess at the structure, which DFT may not use (12 atoms): 13 s on 4 vCPUs (AMD EPYC).", "The learned potential PET-OMat, screening and relaxations of candidate slabs, 4 runs (at most 112 atoms): from 50 s (1 face) to 6.9 min (14 faces) on 16 vCPUs (AMD EPYC), summing to 10 min.", "r²SCAN relaxation in a fixed cell, 6 runs (cell with vacuum): from 24 s (24 atoms, 49 k-points, 5 steps) to 73 s (48 atoms, 28 k-points, 5 steps) on 16 vCPUs (AMD EPYC), summing to 4.5 min.", "r²SCAN single point, 11 runs: from 13 s (12 atoms, 1,573 k-points) to 64 s (48 atoms, 66 k-points, cell with vacuum) on 16 vCPUs (AMD EPYC), summing to 6.4 min.", "Together these used 5.7 vCPU-hours.", "These runs were for 6 cuts of its faces together."]}}